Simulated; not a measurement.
{"formula": "Sc3Rh2Au", "space_group": "P4/mmm", "property": "Mössbauer parameters", "of": {"nucleus": "197Au"}, "method": {"name": "r²SCAN", "program": "dft", "known_error": "In our tests on ten salts, and no alloy, its splittings missed the measured ones by 0.4 mm/s on average, and by as much where they were small."}, "notes": ["The parameters are for atoms at rest. They are calculated with harder PAW data than usual. Velocities are for the γ ray of 77.3 keV. The splitting has the sign of eQVzz, for the ground level's tabulated quadrupole moment Q of +547 mb (Stone, IAEA, INDC(NDS)-0833, 2021).", "Spin–orbit coupling is left out, which can move the gradients at and beside Au. In our tests it moved some heavy elements' by next to nothing, and Bi's in Bi₂Se₃ by over half.", "The line was fitted to shifts from −1.47 to +2.45 mm/s, so one outside that range may be further off."], "structure": {"cell": {"a": 3.208, "c": 10.21}, "sites": [["Sc", "1a", 0, 0, 0], ["Sc", "2g", 0, 0, 0.3187], ["Rh", "2h", 0.5, 0.5, 0.1611], ["Au", "1d", 0.5, 0.5, 0.5]], "relaxed_in": "r²SCAN", "starting_structure": "a calculated one from the Alexandria database"}, "values": {"sites": {"Au": {"isomer_shift_mm_per_s": null}}}, "ground_state": {"method": "r²SCAN", "program": "dft", "energy_above_hull_meV_per_atom": 20, "magnetic_order": "none"}, "notes_on_the_results": {"notes": ["At Au the isomer shift comes out as +5.82 mm/s.", "At Au the calculation gives a quadrupole splitting of −0.02 mm/s, from Vzz = −0.175 along c and η = 0 (a coarser mesh of k-points changes it by 0.05 mm/s), with Vzz in 10²¹ V/m². The mesh changes the quadrupole splitting by more than its size, so it isn't given as a value.", "By Löwdin's projections, Au's d orbitals hold 9.61 electrons, and dxy + dx²−y² − (dxz + dyz)/2 − dz² is +0.01, with z along the axis of Vzz. These counts move charge from anions to cations, so they compare only between sites with like neighbours, and to about 0.03 electron. A positive imbalance makes Vzz more positive, but uneven p orbitals, which aren't counted, often outweigh it.", "The isomer shift is against a source in Pt, from the density at the nucleus by a straight line that is fitted to the measured shifts of 12 sites. It misses those by nearly a fifth of their range, so the shift isn't given as a value."]}, "run_times": {"this_property": ["r²SCAN single point with electric field gradients (6 atoms, 3,888 k-points, 800 eV cutoff): 27 s on 16 vCPUs (AMD EPYC).", "r²SCAN single point with electric field gradients (6 atoms, 1,800 k-points, 800 eV cutoff): 47 s on 4 vCPUs (AMD EPYC).", "r²SCAN single point (6 atoms, 864 k-points): 13 s on 4 vCPUs (AMD EPYC).", "Together these used 11 vCPU-minutes."]}}